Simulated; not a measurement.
{"formula": "AgNiTe", "space_group": "P4/nmm", "property": "Bader charges", "method": {"name": "r²SCAN, with Bader's analysis of the density", "program": "our DFT code", "known_error": "In our tests on over 100 crystals, our DFT code's and VASP's mean charges of an element differed by 0.01 e in the median, and by about 0.3 e at most, in perchlorates, where our DFT code's match a calculation with all the electrons."}, "notes": ["A Bader charge is not an oxidation state: in a salt it's usually smaller, and in an alloy it also counts how the atoms share the space.", "Our own script averages the atoms' charges, and gives any maximum of the density on a bond between two like atoms of a non-metal or metalloid to those atoms.", "Electrons between the atoms, as in an electride, count as an atom's unless the density has a maximum there.", "The values leave out spin–orbit coupling."], "values": {"mean_charges_e": {"Ag": 0.11, "Ni": 0.11, "Te": -0.22}, "mean_basin_volumes_Å3": {"Ag": 18.6, "Ni": 11.9, "Te": 25.4}}, "structure": {"origin_choice": 2, "cell": {"a": 4.263, "c": 6.155}, "sites": [["Ag", "2c", 0.25, 0.25, 0.285], ["Ni", "2a", 0.75, 0.25, 0], ["Te", "2c", 0.25, 0.25, 0.7527]], "relaxed_in": "r²SCAN", "starting_structure": "a calculated one from the Alexandria database"}, "ground_state": {"method": "r²SCAN", "program": "our DFT code", "energy_above_hull_meV_per_atom": 111, "magnetic_order": "none"}, "run_times": {"this_property": ["Our DFT code, r²SCAN single point with Bader charges (6 atoms, 768 k-points): 8 s on 4 vCPUs (AMD EPYC)."]}}